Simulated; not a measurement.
{"formula": "GdClF2", "space_group": "Cmcm", "property": "magnetocrystalline anisotropy and orbital moments", "method": {"name": "r²SCAN with spin–orbit coupling, in the projected form, by second variation, and then self-consistently", "program": "dft", "known_error": "On insulators of Gd and Eu in our tests, the results that passed our checks missed the measured anisotropy by up to 0.4 meV for each such atom. r²SCAN has no unique form for spins that can tilt. On 60 random magnets with small cells, in the DFT code but with older PAW data and coarser k-meshes, the spin–orbit part in its multicollinear form, which we trust less, differed from the projected form's by a median of 21%, and had the other sign for 6."}, "notes": ["These values belong to the calculated collinear order, which may well not be the real one, and another order would have others.", "A half-filled f shell has next to no orbital moment, so its own anisotropy is small. In our tests on gadolinium and on compounds of it and of europium, the results that passed our checks missed the measured anisotropy by up to 0.4 meV for each such atom in insulators, in r²SCAN, and by up to 1.8 in metals, in PBEsol.", "The anisotropy is for 0 K, and includes the dipolar energy. We haven't tested the orbital moments against measurements.", "The remaining notes are on the crystal's structure and ground state.", "The gap of a halide in r²SCAN is typically 25 to 35% too narrow, by our tests.", "r²SCAN can choose the wrong magnetic order, or give one to a crystal that really has none."], "caution": "Some of these results are doubtful; see the notes after them.", "values": {"anisotropy_constant_MJ_per_m3": 0.098, "anisotropy_energy_meV_per_magnetic_atom": 0.04, "easy_axis": "c", "hard_axis": "b", "direction_is_clear_of_the_known_error": false, "spin_magnetisation_T": 1.24, "orbital_moments_μB": {"spins along c": {"Gd": 0.014}, "spins along a": {"Gd": 0.014}}}, "structure": {"cell": {"a": 3.798, "b": 9.931, "c": 6.955}, "sites": [["Gd", "4c", 0, 0.238, 0.25], ["Cl", "4c", 0, 0.9535, 0.25], ["F", "8f", 0, 0.3199, 0.5668]], "relaxed_in": "r²SCAN", "starting_structure": "a calculated one, made by putting other elements into a structure from the Materials Project or the Crystallography Open Database and relaxing it with the learned potential PET-OMat"}, "ground_state": {"method": "r²SCAN", "program": "dft", "energy_above_hull_meV_per_atom": 0, "magnetic_order": "ferromagnetic", "kind_of_order_is_decided_in_this_method": false}, "notes_on_the_results": {"notes": ["Spin–orbit coupling is added to the collinear state by second variation, and then self-consistently. In r²SCAN the spin moments within atomic spheres are Gd 6.89 μB. Without spin–orbit coupling, and on a rough k-mesh, the gap is about 4.0 eV. With the coupling, the narrowest in the self-consistent runs is 3.81 eV.", "The easiest direction comes out as c. Spins along a cost 0.0400 meV per magnetic atom more, and along b, the hardest, 0.3160. The barrier between the first two is K = 0.098 MJ/m³. K is less than semilocal functionals can miss by for half-filled f shells, so which direction is easier isn't settled.", "In meV per magnetic atom, the energy along a less that along c is made of +0.052 from spin–orbit coupling in second variation, +0.001 from making it self-consistent and −0.012 from the dipolar fields between the atoms (without a sample's shape). Half the change in each element's spin–orbit energy is Gd +0.048, Cl +0.007, F −0.002. That splits what two elements cause together equally between them, and would add up to the first part if second order were exact.", "Orbital moments are means over a site's atoms, projected on orthogonalised (Löwdin) atomic orbitals, in second variation, and positive where parallel to the atom's spin.", "The anisotropy field 2|K|/M would be 0.197 T and the hardness 0.28, but no field, magnetic hardness or energy product is given as a value, since K's sign isn't settled.", "The dipolar part is summed over the spin density of the run without spin–orbit coupling. It leaves out each atom's field on itself, taking an atom to be all the points that lie nearest to it. With touching spheres as the atoms, it would be −0.013 meV per magnetic atom, in place of −0.012.", "In its projected form, r²SCAN sees the spin density only along the direction that is being tested, so a tilt of the spins away from that direction has no exchange field.", "The finest k-mesh has 864 points, with a smearing of 0.05 eV. The directions are compared by their free energies at that smearing. The PAW data and the cutoff, of 627 eV, are the defaults of the DFT code.", "The remaining notes are on the crystal's structure and ground state.", "The magnetic order is undecided, since the lowest states are too close to rank with confidence.", "The gap depends on the order: in r²SCAN and on the same k-points, another state, with opposed spins and no net moment, has a gap that is 0.06 eV wider."]}, "run_times": {"this_property": ["r²SCAN single point (8 atoms, 108 k-points, spin-polarised): 18 s on 8 vCPUs (Intel Xeon).", "NumPy and SciPy, dipolar sum over the spin density: 6 s on 8 vCPUs (Intel Xeon).", "r²SCAN single point with force-theorem magnetic anisotropy, continued from the converged state (8 atoms, 108 k-points, 864-point k-mesh for the non-self-consistent bands, spin-polarised): 2.4 min on 8 vCPUs (Intel Xeon).", "r²SCAN+SOC single point, 3 runs (8 atoms, 864 k-points, non-collinear): 3.0 to 3.4 min each on 8 vCPUs (Intel Xeon), summing to 9.8 min.", "Together these used 1.7 vCPU-hours."]}}